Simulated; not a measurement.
{"formula": "Ba2Au5Ga5", "space_group": "Amm2", "property": "relaxed structure and formation energy", "method": {"name": "r²SCAN", "program": "our DFT code", "known_error": "On alloys and other crystals with few anions or none in our tests, it missed measured formation enthalpies by 0.05 eV per atom and volumes by 1.5% on average. Its competing phases and elements may have used any of our builds. Put on one zero, their energies agreed within 0.13 meV per atom in nine of ten, but about one magnetic run in fifty ended in another state."}, "notes": ["A learned potential took the relaxation's first steps, and DFT finished it. No distortion of lower symmetry was looked for, except any that an order of spins or orbitals brings, so the crystal may be unstable against one.", "The values with spin–orbit coupling rest on a further run, with no atom moved. All the others leave it out. In our tests on six compounds, our DFT code and VASP differed by 0.01 eV per atom on average in the coupling's effect on the formation energy.", "The hull is built from a list of measured and predicted phases of these elements, in the same method. Most of those were relaxed by a learned potential and then loosely by DFT, which in a few left the potential's cell as it was.", "In our tests the cohesive energies of 22 transition metals missed by 0.4 eV per atom on average, and a compound carries its elements' errors in proportion.", "The states at the Fermi level are averaged over about 0.1 eV.", "A label such as Ba1 counts that element's sites, in the structure's order.", "The formation energy is relative to bcc Ba, fcc Au and α-Ga.", "Our list of phases has no other structure of this formula, so none was compared."], "values": {"formation_energy_eV_per_atom": -0.572, "energy_above_hull_meV_per_atom": 2, "cohesive_energy_eV_per_atom": 3.52, "band_gap_eV": 0.0, "states_at_fermi_level_per_eV_per_atom": 0.27, "unenhanced_sommerfeld_coefficient_mJ_per_K2_per_mol_of_atoms": 0.65, "density_g_per_cm3": 10.25, "volume_Å3_per_atom": 21.7, "magnetic_order": "none", "formation_energy_with_spin_orbit_eV_per_atom": -0.585, "band_gap_with_spin_orbit_eV": 0.0, "states_at_fermi_level_with_spin_orbit_per_eV_per_atom": 0.27, "dimensions_of_bonding": 3, "is_polar": true, "nearest_neighbours_Å": {"Au–Ga": 2.56, "Ba–Au": 3.42, "Ba–Ga": 3.5}, "neighbours": {"Ba1": "9 Au at 3.42 to 3.74 Å, 10 Ga (2 at 3.50, 4 at 3.78 and 4 at 3.89 Å) and 2 Ba at 4.07 Å", "Ba2": "9 Ga (1 at 3.50, 4 at 3.72 and 4 at 3.87 Å), 10 Au (6 at 3.51, 2 at 3.55 and 2 at 3.91 Å) and 2 Ba at 4.07 Å", "Au1": "6 Ga (4 at 2.65 and 2 at 3.14 Å), 2 Au at 2.83 Å and 3 Ba (1 at 3.42 and 2 at 3.55 Å)", "Au2": "4 Ga (2 at 2.56 and 2 at 2.85 Å), 3 Au (1 at 2.83 and 2 at 3.21 Å) and 4 Ba (2 at 3.51, 1 at 3.54 and 1 at 3.74 Å)", "Au3": "5 Ga (2 at 2.57, 1 at 2.60 and 2 at 2.86 Å), 2 Au at 3.21 Å and 4 Ba (3 at 3.51 and 1 at 3.91 Å)", "Ga1": "4 Au (2 at 2.60 and 2 at 3.14 Å), 4 Ga at 2.74 Å and 3 Ba at 3.50 Å", "Ga2": "5 Au at 2.56 to 2.86 Å, 3 Ga (1 at 2.74, 1 at 2.83 and 1 at 2.84 Å) and 4 Ba at 3.72 to 3.89 Å"}, "lowest_mixture_of_other_formulas": [{"formula": "BaAu3Ga2", "space_group": "Cmcm", "share_of_atoms": 0.625, "formation_energy_eV_per_atom": -0.591, "structure_is_from": "Alexandria"}, {"formula": "BaAuGa3", "space_group": "Cmcm", "share_of_atoms": 0.208, "formation_energy_eV_per_atom": -0.594, "structure_is_by_analogy": true}, {"formula": "BaAu3Ga4", "space_group": "P4/mmm", "share_of_atoms": 0.167, "formation_energy_eV_per_atom": -0.485, "structure_is_from": "Alexandria"}], "energy_above_that_mixture_meV_per_atom": 2}, "structure": {"cell": {"a": 5.666, "b": 10.836, "c": 8.483}, "sites": [["Ba", "2a", 0, 0, 0], ["Ba", "2b", 0.5, 0, 0.345], ["Au", "2a", 0, 0, 0.5971], ["Au", "4d", 0, 0.1901, 0.3678], ["Au", "4e", 0.5, 0.1865, 0.9502], ["Ga", "2b", 0.5, 0, 0.7579], ["Ga", "8f", 0.2497, 0.2014, 0.6586]], "relaxed_in": "r²SCAN", "before_relaxation": {"source": "a calculated one, made by putting other elements into a structure from the Materials Project or the Crystallography Open Database and relaxing it with the learned potential PET-OMat", "space_group": "Amm2", "cell": {"a": 5.925, "b": 10.735, "c": 8.61}, "sites": [["Ba", "2a", 0, 0, 0], ["Ba", "2b", 0.5, 0, 0.35], ["Au", "2a", 0, 0, 0.5971], ["Au", "4d", 0, 0.1848, 0.366], ["Au", "4e", 0.5, 0.1754, 0.965], ["Ga", "2b", 0.5, 0, 0.7553], ["Ga", "8f", 0.2493, 0.2028, 0.6624]]}}, "notes_on_the_results": {"notes": ["No lower state came from starting with parallel spins.", "Its electrons could fill whole bands, but these overlap the next by at least 0.95 eV."]}, "run_times": {"relaxation_and_ground_state": ["The learned potential PET-MAD, first guess at the structure, which DFT may not use (12 atoms): 12 s on 4 vCPUs (Intel Xeon).", "Our DFT code, r²SCAN single point, 4 runs (12 atoms): from 18 s (36 k-points, spin-polarised) to 46 s (144 k-points, spin-polarised, light settings) on 4 vCPUs (AMD EPYC), summing to 1.9 min.", "Our DFT code, r²SCAN single point (12 atoms, 360 k-points): 17 s on 16 vCPUs (AMD EPYC).", "Our DFT code, r²SCAN relaxation, 2 runs (12 atoms): 25 s (180 k-points, 6 steps) and 31 s (360 k-points, 5 steps) on 16 vCPUs (AMD EPYC).", "Our DFT code, r²SCAN single point with band energies (12 atoms, 180 k-points, bands at 144 k-points): 33 s on 16 vCPUs (AMD EPYC).", "Our DFT code, r²SCAN single point with density of states (12 atoms, 105 k-points, 840-point k-mesh for the density of states): 26 s on 16 vCPUs (AMD EPYC).", "Our DFT code, r²SCAN+SOC single point with density of states (12 atoms, 105 k-points, 840-point k-mesh for the density of states): 88 s on 16 vCPUs (AMD EPYC).", "Together these used 67 vCPU-minutes."]}}